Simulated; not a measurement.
{"fragment": "CH3CNCH3", "formula": "C3H6N", "face": "Ru(10-11)", "about": "Part of a network of reactions for the thermal atomic layer deposition of Ru on itself. The slab was cut from the crystal at rev-vdW-DF2's lattice (a = 2.711, c = 4.276 Å), and is 6.5 Å thick, with its lowest 50% of atoms held. In rev-vdW-DF2 its surface energy is 10% above that of the lowest face that was tried, (0001). In rev-vdW-DF2's tests of this slab with Cl, CO and an adatom, a finer k-mesh than the energies' moved an energy of adsorption by up to 0.02 eV (1.0%), a wider cell (where the site was the same) by 0.008 eV (0.4%), and more held layers by 0.09 eV (4.8%), where the percentages are of those energies' mean size.", "method": "Plane-wave PAW DFT. rev-vdW-DF2 made the structures and vibrations, from starts that learned potentials proposed, and r²SCAN+rVV10, optB88-vdW and RPBE are single points on those structures. optB88-vdW is close kin to rev-vdW-DF2, so their agreement shows little, and RPBE has no dispersion, so it binds large fragments too weakly. A star marks what is adsorbed. Each fragment is alone in its cell on a clean face, where a film that grows is crowded and rough. Energies are electronic, with no zero-point energy unless they say so. The slab is Ru56, with its lowest 28 atoms held, in a cell of 0.93 nm² by 22.5 Å, with a dipole correction. Its k-mesh is 2×2 shifted for structures and 3×3 for energies, which are extrapolated from a Gaussian smearing of 0.2 eV. Each energy had a search for lower electronic states. rev-vdW-DF2's also tested for a magnet, and the other methods have spin only where it found one. Free molecules and solids were relaxed in rev-vdW-DF2 too, in cells and meshes of their own, and each method has one cutoff for them and the slab. Atoms count as bonded within 1.22 times the sum of their covalent radii plus 0.1 Å, and hollows of different stacking aren't told apart. Wavenumbers are with the slab held still, so by the reduced mass the stretch of a bond to one of its atoms is too low, by up to about half where that atom is much the lighter.", "search": "The learned potential PET-MAD relaxed 112 starts, which were made by docking it at random sites. It then tried 64 changes to the lowest. Another learned potential relaxed 144 more starts. DFT relaxed 4 of the proposed structures.", "known_errors": ["Against 9 binding energies of H, O and small molecules on Ru, Rh and Ir, derived from measurements, the mean absolute error was 0.33 eV (29% of the mean size) in rev-vdW-DF2, 0.49 (43%) in r²SCAN+rVV10, 0.33 (29%) in optB88-vdW and 0.29 (25%) in RPBE. In rev-vdW-DF2, all of them were too strong. RPBE's error is mostly that of NH₃ and two alkanes, which it binds too weakly or not at all. In rev-vdW-DF2, 7 differences between them of over 0.2 eV (0.61 on average) were 25% off, and 100% had the right sign. So rev-vdW-DF2 missed our pass mark (0.2 eV and 25%, with differences under 50% off and 85% right in sign). Trends between faces are barely tested. No measured case had a halogen, a precursor or a large ligand, or was on Mo or a compound.", "A random 75 early fragments were searched again, about three times as hard and from another seed. In rev-vdW-DF2 that found a state over 0.1 eV lower (3% of a mean formation energy) in 6 of them, by at most 0.8 eV. The larger ones among them had had about 50 to 65 starts on PET-MAD, where later ones have 112."], "formation_energy_eV": {"reaction": "3 CH4(g) + NH3(g) → CH3CNCH3* + 4.5 H2(g)", "rev-vdW-DF2": 1.21, "r²SCAN+rVV10": 1.46, "optB88-vdW": 1.21, "RPBE": 2.83, "range": "1.62 eV, 97% of their mean size (0.25 eV without RPBE)", "signs": "agree"}, "in_rev-vdW-DF2": {"bonded": "C to 2 Ru; N to 2 Ru", "bonds_to_the_slab_Å": {"C5–Ru(s)": [2.12, 2.12], "N6–Ru(s)": [2.09, 2.1]}, "own_bonds_Å": {"C1–C5": 1.51, "C5–N6": 1.41, "N6–C7": 1.47}, "bader_charge_e": -0.48, "bader_charges_e": {"C1": 0.01, "C5": 0.09, "N6": -1.02, "C7": 0.31}, "work_function_eV": {"clean": 5.2, "with_it": 4.37}, "d_band_centre_of_the_bonded_atoms_when_clean_eV": -1.38, "largest_move_of_a_slab_atom_Å": 0.09, "wavenumbers_cm-1": "110 135 141 183 252 256 288 318 355 438 611 825 935 998 1042 1066 1121 1183 1327 1380 1402 1412 1426 1436 2901 2920 2955 2983 3033 3035", "poses_and_their_eV_above_it_on_the_structures_mesh": [["C to 2 Ru; N to 2 Ru", 0.0], ["C to 2 Ru; N to 2 Ru", 0.08], ["C to 2 Ru; N to 2 Ru", 0.11], ["C to 2 Ru; N to 2 Ru", 0.16]], "structure_Å": "C1 0.00 0.00 2.73; H2 0.93 0.28 3.25; H3 -0.85 0.25 3.39; H4 0.01 -1.09 2.57; C5 -0.11 0.72 1.40; N6 -0.10 2.13 1.42; C7 0.03 2.85 2.70; H8 0.03 3.92 2.50; H9 -0.82 2.60 3.37; H10 0.97 2.58 3.20; Ru(s) 1.06 -0.01 -0.22; Ru(s) -1.58 -0.06 0.08; Ru(s) 1.05 2.67 -0.24; Ru(s) -1.62 2.69 0.09"}, "run_times": ["a search for a fragment's poses with the learned potential PET-MAD (66 atoms): 387 s on 16 vCPUs (Intel Xeon).", "relaxations with a learned potential, and not DFT (66 atoms): 24 s on one shared H100.", "rev-vdW-DF2 relaxation of a slab, 5 runs (56 to 66 atoms): 27 to 143 s each on 16 vCPUs (AMD EPYC, Intel Xeon).", "rev-vdW-DF2 single point on a slab, with a search for lower electronic states, 3 runs (56 to 66 atoms): 19 to 726 s each on 16 vCPUs (AMD EPYC, Intel Xeon).", "r²SCAN+rVV10 single point on a slab, with a search for lower electronic states, 2 runs (56 to 66 atoms): 134 to 449 s each on 16 vCPUs (AMD EPYC, Intel Xeon).", "optB88-vdW single point on a slab, with a search for lower electronic states, 2 runs (56 to 66 atoms): 45 to 80 s each on 16 vCPUs (AMD EPYC, Intel Xeon).", "RPBE single point on a slab, with a search for lower electronic states, 2 runs (56 to 66 atoms): 65 to 105 s each on 16 vCPUs (Intel Xeon).", "rev-vdW-DF2 force constants of an adsorbate by finite differences in the DFT code, 2 runs (66 atoms): 334 to 1,235 s each on 16 vCPUs (AMD EPYC, Intel Xeon)."]}